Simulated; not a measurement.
{"formula": "CaPdAg3", "space_group": "P2_1/m", "property": "plasma frequency and Fermi velocity", "method": {"name": "r²SCAN", "program": "The DFT code and BoltzTraP2 26.3.1", "known_error": "In our tests on 28 metals, its plasma frequencies missed the measured ones by 13% in the median and were mostly too high, most of all in the magnets Fe and FeSn, at 1.7 and 2.6 times the measured."}, "notes": ["BoltzTraP2 interpolated the bands from 6105 irreducible k-points. The sums over the Fermi surface are at 300 K, without spin–orbit coupling. The plasma frequency is Drude's, unscreened. All electrons are taken to have one mean free path λ, which isn't calculated. Correlations that make electrons heavier are left out."], "values": {"plasma_frequency_eV": 5.26, "rms_fermi_velocity_1e5_m_per_s": 7.99, "resistivity_times_mean_free_path_1e-16_ohm_m2": 14.9, "lowest_plasma_frequency_eV": 5.04, "highest_plasma_frequency_eV": 5.48, "resistivity_times_mean_free_path_along_best_axis_1e-16_ohm_m2": 13.9, "resistivity_times_mean_free_path_along_worst_axis_1e-16_ohm_m2": 16.1}, "structure": {"cell": {"a": 6.425, "b": 4.374, "c": 6.736, "beta": 92.74}, "sites": [["Ca", "2e", 0.2315, 0.25, 0.2349], ["Pd", "2e", 0.0554, 0.25, 0.8314], ["Ag", "2e", 0.4407, 0.25, 0.6636], ["Ag", "2e", 0.6709, 0.25, 0.0574], ["Ag", "2e", 0.8348, 0.25, 0.4507]], "relaxed_in": "r²SCAN", "starting_structure": "a calculated one from the Alexandria database"}, "ground_state": {"method": "r²SCAN", "program": "dft", "energy_above_hull_meV_per_atom": 65, "magnetic_order": "none"}, "notes_on_the_results": {"notes": ["The plasma frequency is 5.48 eV along b, 5.24 at 8° from [10−1] and 5.04 at 11° from [101], with a root mean square of 5.26. On their own k-mesh, these sums have 0.31 states per eV and atom at the Fermi level.", "The resistivity times λ is 13.9 × 10⁻¹⁶ Ω m² along b, 14.9 along [10−1] and 16.1 at 3° from [101], with a harmonic mean of 14.9."]}, "run_times": {"this_property": ["r²SCAN single point with band energies, 17 runs (10 atoms, 252 k-points): from 13 s (bands at 117 k-points) to 30 s (bands at 872 k-points) on 16 vCPUs (AMD EPYC), summing to 6.8 min.", "BoltzTraP2, band interpolation and Boltzmann transport, 4 runs (10 atoms, 6 bands): from 7 s (308 irreducible k-points) to 26 s (2,216 irreducible k-points) on 4 vCPUs (AMD EPYC), summing to 49 s.", "BoltzTraP2, band interpolation and Boltzmann transport (10 atoms, 6 bands, 6,105 irreducible k-points): 96 s on 32 vCPUs (AMD EPYC).", "Together these used 2.7 vCPU-hours."]}}